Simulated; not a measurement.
{"formula": "TiV2Te6", "space_group": "C2/m", "property": "Bader charges", "method": {"name": "r²SCAN+rVV10, with Bader's analysis of the density", "program": "our DFT code", "known_error": "In our tests on over 100 crystals, our DFT code's and VASP's mean charges of an element differed by 0.01 e in the median, and by about 0.3 e at most, in perchlorates, where our DFT code's match a calculation with all the electrons."}, "notes": ["Sites are numbered by element in the order of the structure's list, and are given only where an element's atoms differ by 0.05 e or more.", "A Bader charge is not an oxidation state: in a salt it's usually smaller, and in an alloy it also counts how the atoms share the space.", "Our own script averages the atoms' charges, and gives any maximum of the density on a bond between two like atoms of a non-metal or metalloid to those atoms.", "Electrons between the atoms, as in an electride, count as an atom's unless the density has a maximum there.", "The values leave out spin–orbit coupling.", "The remaining notes are on the crystal's structure and ground state.", "r²SCAN+rVV10 can give a metal moments that are too large, or that the real one lacks, and can choose the wrong order."], "caution": "The crystal's structure or ground state is in some doubt; see the notes after the results.", "structure": {"cell": {"a": 14.551, "b": 3.678, "c": 9.233, "beta": 106.85}, "sites": [["Ti", "2a", 0, 0, 0], ["V", "4i", 0.3451, 0, 0.6832], ["Te", "4i", 0.0179, 0, 0.3077], ["Te", "4i", 0.2999, 0, 0.3706], ["Te", "4i", 0.3571, 0, 0.981]], "relaxed_in": "r²SCAN+rVV10", "starting_structure": "a calculated one, made by putting other elements into a structure from the Materials Project or the Crystallography Open Database and relaxing it with the learned potential PET-OMat"}, "values": {"mean_charges_e": {"Ti": 1.45, "V": 1.13, "Te": -0.62}, "charges_of_unlike_sites_e": {"Te1": -0.62, "Te2": -0.55, "Te3": -0.68}, "mean_basin_volumes_Å3": {"Ti": 10.8, "V": 11.6, "Te": 33.7}}, "ground_state": {"method": "r²SCAN+rVV10", "program": "our DFT code", "energy_above_hull_meV_per_atom": 67, "magnetic_order": "ferromagnetic", "kind_of_order_is_decided_in_this_method": false}, "notes_on_the_results": {"notes": ["The remaining notes are on the crystal's structure and ground state.", "The magnetic order is undecided, since the lowest states are too close to rank with confidence."]}, "run_times": {"this_property": ["Our DFT code, r²SCAN+rVV10 single point with Bader charges (9 atoms, 480 k-points, spin-polarised): 74 s on 16 vCPUs (AMD EPYC)."]}}